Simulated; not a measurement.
{"formula": "LiPbNpCl6", "space_group": "P-31c", "property": "electric field gradients and quadrupole couplings", "method": {"name": "r²SCAN+U (U = 1 eV on Np)", "program": "dft", "known_error": "In our tests on 74 crystals, none a known magnet or with a U, 83 quadrupole couplings lay typically 10% from the measured ones, but small ones can be far off, and in four salts with nearly degenerate d orbitals Fe's Mössbauer splittings were mostly 1.6 to 3 times too large."}, "notes": ["The gradients are for atoms at rest. Vzz is the tensor's principal value of largest size. A coupling is the size of eQVzz/h, for the isotope's tabulated quadrupole moment Q (Stone, IAEA, INDC(NDS)-0833, 2021).", "Spin–orbit coupling is left out, which can move the gradients at and beside Pb and Np. In our tests it moved some heavy elements' by next to nothing, and Bi's in Bi₂Se₃ by over half.", "We haven't compared a gradient at Pb with measurement, so the known error doesn't cover it.", "The gradients are those of the magnetic state, whose order, uneven filling of the orbitals or slight distortion can give a site a gradient or an asymmetry that the structure's symmetry forbids. Where it makes a site's atoms differ, the largest is given. An NQR line leaves out the hyperfine field of that order, which would split it.", "The remaining notes are on the crystal's structure and ground state.", "The ground state's moments on neptunium are the spins alone, without the orbital moments that spin–orbit coupling brings. The real moments on neptunium, and their order, may be quite different, or they may vanish.", "With spin–orbit coupling a gap in r²SCAN+U is usually too narrow, so it needn't be nearer the real one than the gap without.", "r²SCAN+U can choose the wrong magnetic order, or give one to a crystal that really has none."], "caution": "Some of these results are doubtful; see the notes after them.", "structure": {"cell": {"a": 6.803, "c": 12.687}, "sites": [["Li", "2c", "1/3", "2/3", 0.25], ["Pb", "2b", 0, 0, 0], ["Np", "2d", "2/3", "1/3", 0.25], ["Cl", "12i", 0.017, 0.361, 0.1299]], "relaxed_in": "r²SCAN+U (U = 1 eV on Np)", "starting_structure": "a calculated one from the Alexandria database"}, "values": {"sites": {"Li": {"Vzz_1e21_V_per_m2": -0.022, "asymmetry": 0.0, "isotope": "7Li", "quadrupole_coupling_size_MHz": 0.022, "highest_NQR_line_MHz": 0.011}, "Pb": {"Vzz_1e21_V_per_m2": -0.32, "asymmetry": 0.0}, "Np": {"Vzz_1e21_V_per_m2": null}, "Cl": {"Vzz_1e21_V_per_m2": 5.75, "asymmetry": 0.82, "Vzz_axis": "towards a neighbouring Pb", "isotope": "35Cl", "quadrupole_coupling_size_MHz": 11.4, "highest_NQR_line_MHz": 6.29}}}, "ground_state": {"method": "r²SCAN+U", "program": "dft", "energy_above_hull_meV_per_atom": 59, "magnetic_order": "ferromagnetic", "kind_of_order_is_decided_in_this_method": false}, "notes_on_the_results": {"notes": ["In 10²¹ V/m², Vzz comes out as +1.65 (asymmetry 0.00) at Np. That isn't given as a value, since the f shell may be partly filled, and this calculation can't be relied on for which of its orbitals are filled.", "By Löwdin's projections, Cl's p orbital along the axis of Vzz holds 1.75 electrons, and the two across it 1.87 each on average. These counts move charge from anions to cations, so they compare only between sites with like neighbours, and to about 0.03 electron. In our tests an imbalance of under 0.2 electron followed the gradient poorly.", "Where the asymmetry is near 1, Vzz's sign and axis say little.", "The remaining notes are on the crystal's structure and ground state.", "The magnetic order is undecided, since the lowest states are too close to rank with confidence.", "The gap depends on the order: in r²SCAN+U and on the same k-points, another state, with opposed spins and no net moment, has a gap that is 0.06 eV wider.", "The electrons with a U may settle in several states, and this is the lowest that a search found in this cell."]}, "run_times": {"this_property": ["r²SCAN+U single point with electric field gradients (18 atoms, 75 k-points, spin-polarised): 30 s on 16 vCPUs (Intel Xeon).", "r²SCAN+U single point (18 atoms, 75 k-points, spin-polarised): 44 s on 16 vCPUs (Intel Xeon).", "Together these used 20 vCPU-minutes."]}}